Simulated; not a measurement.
{"series": "Core levels after adsorption of aromatic rings on bare Mo(110)", "what_changes": "the ring", "about": "These values are gathered from the members' own records, and the series may have further members that aren't given here. A pair of members is compared in the methods that have both. The methods disagree on it if two put it in opposite orders, each by more than any stated margin, and it's otherwise too close to tell if one is within that margin. Signs are counted likewise. A percentage is null where the mean size is within the margin. Agreement between methods doesn't show that they're right.", "quantities": [{"quantity": "C 1s binding energy from the Fermi level, in eV", "methods_and_checks": ["Plane-wave PAW DFT in VASP 6.6.1, as the difference of total energies with and without a core hole, corrected on a surface for the hole's periodic images. Each functional takes the same structure, which r²SCAN+rVV10 in our DFT code relaxed, mostly from a learned potential's proposal. Each element's binding energies are tied to one measured line, so the functionals' agreement on their size shows little, and it's their changes between members that test them. The runs have a frozen core, and on our test molecules r²SCAN's 2p shifts of Al, Si, P and S were on average 6 to 7% larger than all-electron PySCF's, by up to 0.6 eV, and some metals' were off by as large a share or more. A small shift whose initial- and final-state parts nearly cancel can be off by a larger one. A member with unlike atoms of an element gives the sort that its note names. Unless the quantity names an element, that atom can be of another element from one member to the next, as the one that binds comes first. Outside metals each face has its own zero, its vacuum level, so a change of binding energy between faces includes that of their potentials, and spectra wouldn't show it as it stands. Members can differ in their site and coverage, and their own records have the known errors."], "members": [{"member": "C6H6", "note": "1s of C in C6H6, bonded to H and 2 C, and to Mo of the surface; the mean of 3 at 283.96 and 3 at 284.54 in r²SCAN; its sort is unchecked against measurements", "r²SCAN": 284.25, "RPBE": 284.25, "PBEsol": 284.34}, {"member": "pyridine", "note": "1s of C in pyridine, bonded to H, N and C, and to 2 Mo of the surface; its sort is unchecked against measurements", "r²SCAN": 285.12, "RPBE": 285.13, "PBEsol": 285.24}, {"member": "pyrrole", "note": "1s of C in pyrrole, bonded to H, N and C, and to Mo of the surface; its sort is unchecked against measurements", "r²SCAN": 284.75, "RPBE": 284.78, "PBEsol": 284.9}, {"member": "thiophene", "note": "1s of C in thiophene, bonded to H, C and S, and to 2 Mo of the surface; its sort is unchecked against measurements", "r²SCAN": 284.84, "RPBE": 284.87, "PBEsol": 285.0}, {"member": "imidazole", "note": "1s of C in imidazole, bonded to H and 2 N, and to Mo of the surface; its sort is unchecked against measurements", "r²SCAN": 285.16, "RPBE": 285.19, "PBEsol": 285.33}, {"member": "triazole", "note": "1s of C in triazole, bonded to H and 2 N, and to 2 Mo of the surface; its sort is unchecked against measurements", "r²SCAN": 285.81, "RPBE": 285.83, "PBEsol": 285.96}, {"member": "benzotriazole", "note": "1s of C in benzotriazole, bonded to H and 2 C, and to Mo of the surface; the mean of 2 at 284.15 and 2 at 284.64 in r²SCAN; its sort is unchecked against measurements", "r²SCAN": 284.4, "RPBE": 284.39, "PBEsol": 284.5}], "agreement": {"margin": 0.1, "all methods": {"on_each_member's_sign": {"agree": 7, "disagree": 0}, "on_each_pair's_order": {"agree": 19, "disagree": 0, "too_close_to_tell": 2}}, "RPBE against r²SCAN": {"on_each_member's_sign": {"agree": 7, "disagree": 0}, "on_each_pair's_order": {"agree": 19, "disagree": 0, "too_close_to_tell": 2}, "mean_difference": 0.0157, "mean_absolute_difference_as_percent_of_the_mean_size": 0.0, "mean_absolute_difference_in_changes_between_members_as_percent_of_their_mean_size": 3.0}, "PBEsol against r²SCAN": {"on_each_member's_sign": {"agree": 7, "disagree": 0}, "on_each_pair's_order": {"agree": 19, "disagree": 0, "too_close_to_tell": 2}, "mean_difference": 0.134, "mean_absolute_difference_as_percent_of_the_mean_size": 0.0, "mean_absolute_difference_in_changes_between_members_as_percent_of_their_mean_size": 5.9}}}, {"quantity": "shift of the named atom's line from the free molecule's, in eV", "methods_and_checks": ["Plane-wave PAW DFT in VASP 6.6.1, as the difference of total energies with and without a core hole, corrected on a surface for the hole's periodic images. Each functional takes the same structure, which r²SCAN+rVV10 in our DFT code relaxed, mostly from a learned potential's proposal. Each element's binding energies are tied to one measured line, so the functionals' agreement on their size shows little, and it's their changes between members that test them. The runs have a frozen core, and on our test molecules r²SCAN's 2p shifts of Al, Si, P and S were on average 6 to 7% larger than all-electron PySCF's, by up to 0.6 eV, and some metals' were off by as large a share or more. A small shift whose initial- and final-state parts nearly cancel can be off by a larger one. A member with unlike atoms of an element gives the sort that its note names. Unless the quantity names an element, that atom can be of another element from one member to the next, as the one that binds comes first. Outside metals each face has its own zero, its vacuum level, so a change of binding energy between faces includes that of their potentials, and spectra wouldn't show it as it stands. Members can differ in their site and coverage, and their own records have the known errors."], "members": [{"member": "C6H6", "note": "1s of C in C6H6, bonded to H and 2 C, and to Mo of the surface; the mean of 3 at -1.73 and 3 at -1.14 in r²SCAN; counted from free C6H6's C bonded to H and 2 C; its sort is unchecked against measurements", "r²SCAN": -1.43, "RPBE": -1.54, "PBEsol": -1.32}, {"member": "pyridine", "note": "1s of N in pyridine, bonded to 2 C, and to Mo of the surface; counted from free pyridine's N bonded to 2 C; its sort is unchecked against measurements", "r²SCAN": -1.92, "RPBE": -2.0, "PBEsol": -1.76}, {"member": "pyrrole", "note": "1s of N in pyrrole, bonded to H and 2 C, and to Mo of the surface; counted from free pyrrole's N bonded to H and 2 C; its sort is unchecked against measurements", "r²SCAN": -1.76, "RPBE": -1.83, "PBEsol": -1.58}, {"member": "thiophene", "note": "2p3/2 of S in thiophene, bonded to 2 C, and to Mo of the surface; counted from free thiophene's S bonded to 2 C; its sort is unchecked against measurements", "r²SCAN": -2.03, "RPBE": -2.13, "PBEsol": -1.9}, {"member": "imidazole", "note": "1s of N in imidazole, bonded to 2 C, and to 2 Mo of the surface; counted from free imidazole's N bonded to 2 C; its sort is unchecked against measurements", "r²SCAN": -1.29, "RPBE": -1.32, "PBEsol": -1.03}, {"member": "triazole", "note": "1s of N in triazole, bonded to H, N and C, and to Mo of the surface; counted from free triazole's N bonded to H, C and N; its sort is unchecked against measurements", "r²SCAN": -2.55, "RPBE": -2.61, "PBEsol": -2.38}, {"member": "benzotriazole", "note": "1s of N in benzotriazole, bonded to C and N, and to 2 Mo of the surface; counted from free benzotriazole's N bonded to N and C; its sort is unchecked against measurements", "r²SCAN": -1.15, "RPBE": -1.18, "PBEsol": -0.9}], "agreement": {"margin": 0.1, "all methods": {"on_each_member's_sign": {"agree": 7, "disagree": 0}, "on_each_pair's_order": {"agree": 21, "disagree": 0}}, "RPBE against r²SCAN": {"on_each_member's_sign": {"agree": 7, "disagree": 0}, "on_each_pair's_order": {"agree": 21, "disagree": 0}, "mean_difference": -0.0686, "mean_absolute_difference_as_percent_of_the_mean_size": 4.0, "mean_absolute_difference_in_changes_between_members_as_percent_of_their_mean_size": 6.5}, "PBEsol against r²SCAN": {"on_each_member's_sign": {"agree": 7, "disagree": 0}, "on_each_pair's_order": {"agree": 21, "disagree": 0}, "mean_difference": 0.18, "mean_absolute_difference_as_percent_of_the_mean_size": 10.4, "mean_absolute_difference_in_changes_between_members_as_percent_of_their_mean_size": 11.5}}}, {"quantity": "shift from the substrate's own line, of a surface atom that the species has changed, in eV", "methods_and_checks": ["Plane-wave PAW DFT in VASP 6.6.1, as the difference of total energies with and without a core hole, corrected on a surface for the hole's periodic images. Each functional takes the same structure, which r²SCAN+rVV10 in our DFT code relaxed, mostly from a learned potential's proposal. Each element's binding energies are tied to one measured line, so the functionals' agreement on their size shows little, and it's their changes between members that test them. The runs have a frozen core, and on our test molecules r²SCAN's 2p shifts of Al, Si, P and S were on average 6 to 7% larger than all-electron PySCF's, by up to 0.6 eV, and some metals' were off by as large a share or more. A small shift whose initial- and final-state parts nearly cancel can be off by a larger one. A member with unlike atoms of an element gives the sort that its note names. Unless the quantity names an element, that atom can be of another element from one member to the next, as the one that binds comes first. Outside metals each face has its own zero, its vacuum level, so a change of binding energy between faces includes that of their potentials, and spectra wouldn't show it as it stands. Members can differ in their site and coverage, and their own records have the known errors."], "members": [{"member": "C6H6", "note": "3d5/2 of surface Mo bonded to 10 Mo, and to C of the species; its sort is unchecked against measurements", "r²SCAN": -0.21, "RPBE": -0.22, "PBEsol": -0.22}, {"member": "pyridine", "note": "3d5/2 of surface Mo bonded to 10 Mo, and to N of the species; its sort is unchecked against measurements", "r²SCAN": 0.07, "RPBE": 0.04, "PBEsol": 0.04}, {"member": "pyrrole", "note": "3d5/2 of surface Mo bonded to 10 Mo, and to 2 C of the species; the mean of 2 at -0.35 and 1 at 0.09 in r²SCAN; its sort is unchecked against measurements", "r²SCAN": -0.2, "RPBE": -0.21, "PBEsol": -0.21}, {"member": "thiophene", "note": "3d5/2 of surface Mo bonded to 10 Mo, and to 3 C of the species; its sort is unchecked against measurements", "r²SCAN": -0.08, "RPBE": -0.09, "PBEsol": -0.1}, {"member": "imidazole", "note": "3d5/2 of surface Mo bonded to 10 Mo, and to 2 C and N of the species; its sort is unchecked against measurements", "r²SCAN": -0.25, "RPBE": -0.23, "PBEsol": -0.24}, {"member": "triazole", "note": "3d5/2 of surface Mo bonded to 10 Mo, and to N and C of the species; its sort is unchecked against measurements", "r²SCAN": 0.06, "RPBE": 0.03, "PBEsol": 0.03}, {"member": "benzotriazole", "note": "3d5/2 of surface Mo bonded to 10 Mo, and to N of the species; its sort is unchecked against measurements", "r²SCAN": -0.04, "RPBE": -0.07, "PBEsol": -0.06}], "agreement": {"margin": 0.1, "all methods": {"on_each_member's_sign": {"agree": 3, "disagree": 0, "too_close_to_tell": 4}, "on_each_pair's_order": {"agree": 14, "disagree": 0, "too_close_to_tell": 7}}, "RPBE against r²SCAN": {"on_each_member's_sign": {"agree": 3, "disagree": 0, "too_close_to_tell": 4}, "on_each_pair's_order": {"agree": 15, "disagree": 0, "too_close_to_tell": 6}, "mean_difference": -0.0143, "mean_absolute_difference_as_percent_of_the_mean_size": 15.4, "mean_absolute_difference_in_changes_between_members_as_percent_of_their_mean_size": 12.7}, "PBEsol against r²SCAN": {"on_each_member's_sign": {"agree": 3, "disagree": 0, "too_close_to_tell": 4}, "on_each_pair's_order": {"agree": 14, "disagree": 0, "too_close_to_tell": 7}, "mean_difference": -0.0157, "mean_absolute_difference_as_percent_of_the_mean_size": 14.3, "mean_absolute_difference_in_changes_between_members_as_percent_of_their_mean_size": 10.2}}}, {"quantity": "N 1s binding energy from the Fermi level, in eV", "methods_and_checks": ["Plane-wave PAW DFT in VASP 6.6.1, as the difference of total energies with and without a core hole, corrected on a surface for the hole's periodic images. Each functional takes the same structure, which r²SCAN+rVV10 in our DFT code relaxed, mostly from a learned potential's proposal. Each element's binding energies are tied to one measured line, so the functionals' agreement on their size shows little, and it's their changes between members that test them. The runs have a frozen core, and on our test molecules r²SCAN's 2p shifts of Al, Si, P and S were on average 6 to 7% larger than all-electron PySCF's, by up to 0.6 eV, and some metals' were off by as large a share or more. A small shift whose initial- and final-state parts nearly cancel can be off by a larger one. A member with unlike atoms of an element gives the sort that its note names. Unless the quantity names an element, that atom can be of another element from one member to the next, as the one that binds comes first. Outside metals each face has its own zero, its vacuum level, so a change of binding energy between faces includes that of their potentials, and spectra wouldn't show it as it stands. Members can differ in their site and coverage, and their own records have the known errors."], "members": [{"member": "pyridine", "note": "1s of N in pyridine, bonded to 2 C, and to Mo of the surface; its sort is unchecked against measurements", "r²SCAN": 398.03, "RPBE": 398.04, "PBEsol": 398.18}, {"member": "pyrrole", "note": "1s of N in pyrrole, bonded to H and 2 C, and to Mo of the surface; its sort is unchecked against measurements", "r²SCAN": 399.78, "RPBE": 399.81, "PBEsol": 399.93}, {"member": "imidazole", "note": "1s of N in imidazole, bonded to 2 C, and to 2 Mo of the surface; its sort is unchecked against measurements", "r²SCAN": 398.41, "RPBE": 398.48, "PBEsol": 398.67}, {"member": "triazole", "note": "1s of N in triazole, bonded to H, N and C, and to Mo of the surface; its sort is unchecked against measurements", "r²SCAN": 400.46, "RPBE": 400.46, "PBEsol": 400.58}, {"member": "benzotriazole", "note": "1s of N in benzotriazole, bonded to C and N, and to 2 Mo of the surface; its sort is unchecked against measurements", "r²SCAN": 399.4, "RPBE": 399.42, "PBEsol": 399.62}], "agreement": {"margin": 0.1, "all methods": {"on_each_member's_sign": {"agree": 5, "disagree": 0}, "on_each_pair's_order": {"agree": 10, "disagree": 0}}, "RPBE against r²SCAN": {"on_each_member's_sign": {"agree": 5, "disagree": 0}, "on_each_pair's_order": {"agree": 10, "disagree": 0}, "mean_difference": 0.026, "mean_absolute_difference_as_percent_of_the_mean_size": 0.0, "mean_absolute_difference_in_changes_between_members_as_percent_of_their_mean_size": 2.6}, "PBEsol against r²SCAN": {"on_each_member's_sign": {"agree": 5, "disagree": 0}, "on_each_pair's_order": {"agree": 10, "disagree": 0}, "mean_difference": 0.18, "mean_absolute_difference_as_percent_of_the_mean_size": 0.0, "mean_absolute_difference_in_changes_between_members_as_percent_of_their_mean_size": 5.6}}}]}